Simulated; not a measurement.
{"formula": "PbBi2Te4", "space_group": "R-3m", "property": "effective masses", "method": {"name": "r²SCAN+rVV10 without spin–orbit coupling or phonons, as the bare bands' conductivity masses, averaged over each edge's carriers at 300 K", "program": "The DFT code and BoltzTraP2 26.3.1", "known_error": "In our tests on two lead chalcogenides, of whose gaps spin–orbit coupling takes much, masses without it were about four times the measured ones or more."}, "notes": ["A carrier's mass is the harmonic mean over directions.", "The distance to the next band is the least at one k-point, among the states within 0.1 eV of the edge.", "Coordinates of k are in the reciprocal axes of the conventional cell.", "The remaining notes are on the crystal's structure and ground state.", "The ground state's two gaps alone don't show whether spin–orbit coupling has inverted the bands.", "Without spin–orbit coupling, the gap in r²SCAN+rVV10 of a compound of Pb, Bi or Po can be far wider than the real one, as it is in PbTe and Bi₂Te₃.", "With spin–orbit coupling a gap in r²SCAN+rVV10 is usually too narrow, unless the bands are inverted, so it needn't be nearer the real one than the gap without."], "caution": "Some of these results are doubtful; see the notes after them.", "values": {"electron_mass_mₑ": 0.2, "electron_masses_by_direction_mₑ": {"in the ab plane": 0.15, "along c": 0.71}, "electron_density_of_states_mass_mₑ": 0.23, "effective_density_of_conduction_states_at_300_K_per_cm3": 2.7e+18, "conduction_bottom_at": "zone-boundary point k = (0, 0, 1.5)", "distance_to_the_next_conduction_band_eV": 0.24, "hole_mass_mₑ": 0.26, "hole_masses_by_direction_mₑ": {"in the ab plane": 0.18, "along c": 1.3}, "hole_density_of_states_mass_mₑ": 0.29, "effective_density_of_valence_states_at_300_K_per_cm3": 3.9e+18, "valence_top_at": "zone-boundary point k = (0, 0, 1.5)", "distance_to_the_next_valence_band_eV": 0.48}, "structure": {"cell": {"a": 4.445, "c": 42.489}, "sites": [["Pb", "3a", 0, 0, 0], ["Bi", "6c", 0, 0, 0.4267], ["Te", "6c", 0, 0, 0.1329], ["Te", "6c", 0, 0, 0.2876]], "relaxed_in": "r²SCAN+rVV10", "starting_structure": "a calculated one from the Materials Project"}, "ground_state": {"method": "r²SCAN+rVV10", "program": "dft", "energy_above_hull_meV_per_atom": 0, "magnetic_order": "none"}, "notes_on_the_results": {"notes": ["Spin–orbit coupling, which is left out, takes much of HSE06's gap, so the real masses may be far from these, and even several times lighter.", "Spin–orbit coupling may invert these bands, which would make these masses false.", "With spin–orbit coupling the valence top is at Γ, so the holes' masses may differ from these.", "The remaining notes are on the crystal's structure and ground state.", "Learned potentials relaxed some other structures of this formula and put them higher, and DFT didn't calculate them, so one may still be lower."]}, "run_times": {"this_property": ["r²SCAN+rVV10 single point with band energies (7 atoms, 49 k-points, bands at 30 k-points): 9 s on 4 vCPUs (AMD EPYC).", "r²SCAN+rVV10 single point with band energies, 5 runs (7 atoms, 49 k-points): from 10 s (bands at 200 k-points) to 13 s (bands at 320 k-points) on 16 vCPUs (AMD EPYC), summing to 57 s.", "BoltzTraP2, band interpolation and Boltzmann transport (7 atoms, 5 bands, 719 irreducible k-points): 21 s on 4 vCPUs (AMD EPYC).", "Together these used 17 vCPU-minutes."]}}